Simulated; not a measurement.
{"formula": "HTeO3", "space_group": "Pna2_1", "property": "one free layer's structure and bands, and the energy to peel it off the crystal", "method": {"name": "r²SCAN+rVV10, with HSE06 for the gap that is marked so", "program": "dft", "known_error": "In our tests its exfoliation energies lay within the wide scatter of measurements for three crystals and 35% under the one measurement for a fourth, the gaps of 11 monolayers were on average a fifth narrower than tunnelling spectra give on a substrate (which itself narrows them), and the ionisation energies of three dichalcogenides were within 0.15 eV of the usual values on a substrate, so that with the narrow gaps their affinities came out 0.4 to 0.6 eV too large, while wide-gap BN's ionisation energy was 1.5 eV too small. Those tests were all without HSE06."}, "notes": ["The layers touch through hydrogen atoms and may be held by hydrogen bonds, which hold none of the crystals in our tests.", "X lies along the layer's a, and Y along its b.", "The layer's other figures leave out spin–orbit coupling.", "The shortest contact between the crystal's layers is H–O.", "The layer was relaxed with about 14 Å of vacuum between its images, keeping its symmetry, and wasn't tested for distortions or unstable vibrations. Its cell is converged to about 0.3% by its stress, with any steps made between relaxations in fixed cells.", "The space group and the ground state are the bulk crystal's, as are the sizes of the errors in the later notes, though their warnings about the method hold for the layer too.", "The remaining notes are on the crystal's structure and ground state.", "The gap in r²SCAN+rVV10 is typically 20 to 30% too narrow, by our tests."], "caution": "Some of these results are doubtful; see the notes after them.", "values": {"exfoliation_energy_meV_per_Å2": 40.6, "exfoliation_energy_meV_per_atom": 77, "layer_band_gap_eV": 3.33, "layer_gap_is_direct": null, "layer_least_direct_gap_eV": 3.4, "layer_least_direct_gap_at": "Γ", "layer_band_gap_hse06_eV": 4.17, "layer_band_gap_with_spin_orbit_eV": 3.32, "layer_ionisation_energy_eV": 7.86, "layer_electron_affinity_eV": 4.54, "layer_magnetic_order": "none", "layer_thickness_between_outermost_nuclei_Å": 5.52, "layer_strain_when_freed_percent": {"least": -1.6, "greatest": 0.4}, "layer_spacing_in_the_crystal_Å": 6.01, "shortest_contact_between_layers_Å": 1.8}, "structure": {"free_layer": {"layer_group_in_its_standard_setting": "p2_111", "cell": {"a": 4.651, "b": 8.051, "gamma": 90.0}, "columns": ["element", "x", "y", "height_Å"], "atoms": [["H", 0.036, 0.8647, -2.65], ["H", 0.2217, 0.0826, -2.516], ["H", 0.7217, 0.9174, 2.516], ["H", 0.536, 0.1353, 2.65], ["Te", 0.629, 0.9619, -1.344], ["Te", 0.9813, 0.3618, -0.729], ["Te", 0.4813, 0.6382, 0.729], ["Te", 0.129, 0.0381, 1.344], ["O", 0.353, 0.9931, -2.758], ["O", 0.8414, 0.8217, -2.498], ["O", 0.8358, 0.1573, -1.792], ["O", 0.4179, 0.7636, -0.862], ["O", 0.6119, 0.4533, -0.619], ["O", 0.3732, 0.0937, -0.193], ["O", 0.8732, 0.9063, 0.193], ["O", 0.1119, 0.5467, 0.619], ["O", 0.9179, 0.2364, 0.862], ["O", 0.3358, 0.8427, 1.792], ["O", 0.3414, 0.1783, 2.498], ["O", 0.853, 0.0069, 2.758]], "relaxed_in": "r²SCAN+rVV10"}, "bulk_crystal": {"cell": {"a": 12.017, "b": 8.018, "c": 4.726}, "sites": [["H", "4a", 0.2224, 0.1145, 0], ["H", "4a", 0.2495, 0.385, 0.1966], ["Te", "4a", 0.0603, 0.6404, 0.0437], ["Te", "4a", 0.1104, 0.0343, 0.4099], ["O", "4a", 0.0152, 0.9073, 0.6687], ["O", "4a", 0.0492, 0.546, 0.4057], ["O", "4a", 0.0762, 0.2349, 0.6123], ["O", "4a", 0.1484, 0.838, 0.2204], ["O", "4a", 0.209, 0.1693, 0.1837], ["O", "4a", 0.2323, 0.0048, 0.6764]], "relaxed_in": "r²SCAN+rVV10", "starting_structure": "a calculated one from the Materials Project"}}, "ground_state": {"method": "r²SCAN+rVV10", "program": "dft", "energy_above_hull_meV_per_atom": 0, "magnetic_order": "none"}, "notes_on_the_results": {"notes": ["The layer changes its shape when it's freed, with atoms moving by up to 0.7 Å.", "The layer's gap comes out indirect, with its valence top at Γ and its conduction bottom at Y, but by under 0.1 eV, too little for the method to settle.", "In HSE06, by the DFT code, at the same positions and without spin–orbit coupling, the layer's gap is 4.17 eV, direct or nearly so. The crystal's gap in HSE06 is 3.96 eV.", "In the DFT code's r²SCAN+rVV10, the layer's gap is 3.32 eV with spin–orbit coupling and 3.33 eV without.", "The remaining notes are on the crystal's structure and ground state.", "Only estimates put some other structures of this formula higher, so one may still be lower. They rest partly on a stored DFT result in the DFT code's r²SCAN+D4, shifted by a fit to the scale of the DFT code's r²SCAN+rVV10, and partly on a structure that a learned potential relaxed, and DFT didn't."]}, "run_times": {"this_property": ["r²SCAN+rVV10 single point, 13 runs (40 atoms, 45 k-points): 11 to 25 s each on 16 vCPUs (AMD EPYC), summing to 4.0 min.", "r²SCAN+rVV10 single point, 3 runs (20 atoms, 15 k-points, cell with vacuum): 17 to 22 s each on 4 vCPUs (AMD EPYC), summing to 60 s.", "r²SCAN+rVV10 relaxation in a fixed cell, 7 runs: from 14 s (20 atoms, 15 k-points, cell with vacuum, 8 steps) to 74 s (40 atoms, 45 k-points, 16 steps) on 16 vCPUs (AMD EPYC), summing to 4.4 min.", "r²SCAN+rVV10 single point with band energies, 6 runs (20 atoms, 15 k-points, cell with vacuum): from 12 s (bands at 12 k-points) to 27 s (bands at 64 k-points) on 16 vCPUs (AMD EPYC), summing to 1.9 min.", "HSE06 single point with band energies (20 atoms, 8 k-points, bands at 2 k-points, cell with vacuum): 18 s on 32 vCPUs (AMD EPYC).", "HSE06 single point with band energies (40 atoms, 18 k-points, bands at 1 k-point): 44 s on 16 vCPUs (AMD EPYC).", "r²SCAN+rVV10+SOC single point with band energies (20 atoms, 15 k-points, bands at 14 k-points, cell with vacuum): 30 s on 16 vCPUs (AMD EPYC).", "Together these used 3.3 vCPU-hours."]}}